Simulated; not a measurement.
{"formula": "Pb2RuCl8", "space_group": "C2/m", "property": "Mössbauer parameters", "of": {"nucleus": "99Ru"}, "method": {"name": "r²SCAN+rVV10", "program": "dft", "known_error": "In our tests its isomer shifts missed 11 measured ones by 0.06 mm/s on average, of a range of 1.9."}, "notes": ["The parameters are for atoms at rest. Velocities are for the γ ray of 89.4 keV. The coupling is eQVzz, for the excited level's tabulated quadrupole moment Q of +231 mb (Stone, IAEA, INDC(NDS)-0833, 2021).", "The hyperfine field rests on the calculated magnetic order, leaves out its orbital and dipolar parts, which can be as large, and isn't given as a value. In our tests on two oxides, with parallel spins, it was 0.9 and 2.9 times the measured one.", "The isomer shift is against Ru metal, from the density at the nucleus by a straight line that is fitted to the measured shifts of 11 sites. Four of those are complex ions, which we calculated in salts of our own choice. We haven't compared this nucleus's calculated couplings with measured ones.", "Spin–orbit coupling is left out, which can move the gradients at and beside Pb. In our tests it moved some heavy elements' by next to nothing, and Bi's in Bi₂Se₃ by over half.", "The gradients are those of the magnetic state, whose order, uneven filling of the orbitals or slight distortion can give a site a gradient or an asymmetry that the structure's symmetry forbids.", "The gradient at Ru depends on how its open d shell is filled, which spin–orbit coupling, left out here, can change. In our tests on four salts of Fe with nearly degenerate d orbitals, the splittings were mostly 1.6 to 3 times too large.", "The remaining notes are on the crystal's structure and ground state.", "Without a U, the gap in r²SCAN+rVV10 of a compound with moments on an open d shell can be several times too narrow.", "The magnetic orders were compared without spin–orbit coupling, which is strong on Ru, and can change which is lowest.", "r²SCAN+rVV10 can choose the wrong magnetic order, or give one to a crystal that really has none."], "values": {"sites": {"Ru": {"isomer_shift_mm_per_s": -0.4, "quadrupole_coupling_mm_per_s": 0.79, "Vzz_1e21_V_per_m2": 10.3, "asymmetry": 0.09, "Vzz_axis": "towards a neighbouring Cl", "contact_hyperfine_field_T": null}}}, "structure": {"cell": {"a": 11.675, "b": 8.981, "c": 5.849, "beta": 102.67}, "sites": [["Pb", "4i", 0.3471, 0, 0.1289], ["Ru", "2a", 0, 0, 0], ["Cl", "4i", 0.1268, 0, 0.3543], ["Cl", "4i", 0.4077, 0, 0.6997], ["Cl", "8j", 0.1193, 0.1772, 0.8642]], "relaxed_in": "r²SCAN+rVV10", "starting_structure": "a calculated one from the Alexandria database"}, "ground_state": {"method": "r²SCAN+rVV10", "program": "dft", "energy_above_hull_meV_per_atom": 43, "magnetic_order": "antiferromagnetic"}, "notes_on_the_results": {"notes": ["At Ru the calculation gives a contact hyperfine field of size 30.8 T.", "By Löwdin's projections, Ru's d orbitals hold 6.58 electrons, and dxy + dx²−y² − (dxz + dyz)/2 − dz² is +0.53, with z along the axis of Vzz. These counts move charge from anions to cations, so they compare only between sites with like neighbours, and to about 0.03 electron. A positive imbalance makes Vzz more positive, but uneven p orbitals, which aren't counted, often outweigh it."]}, "run_times": {"this_property": ["r²SCAN+rVV10 single point with electric field gradients (22 atoms, 75 k-points, spin-polarised): 50 s on 16 vCPUs (Intel Xeon).", "r²SCAN+rVV10 single point (22 atoms, 75 k-points, spin-polarised): 64 s on 16 vCPUs (Intel Xeon).", "Together these used 30 vCPU-minutes."]}}